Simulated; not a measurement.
{"formula": "K3BaPu2O9", "space_group": "Cm", "property": "refractive index and optical absorption", "method": {"name": "r²SCAN by independent particles, moved to HSE06's gap, without excitons, local fields, phonons or spin–orbit coupling", "program": "dft", "known_error": "We have no test on magnets, and in our tests on 54 other crystals with direct gaps over 1.2 eV, it missed the refractive index measured below the gap by 3% on average."}, "notes": ["Spin–orbit coupling, which is left out, splits a partly filled f shell, and may change the gap and this spectrum markedly.", "The onsets share the error of HSE06's gap. We have no test on such magnets, and in our tests on four magnetic dioxides of actinides HSE06 missed the measured gap by 0.3 eV on average.", "Coordinates of k are in the reciprocal axes of the conventional cell.", "The remaining notes are on the crystal's structure and ground state.", "A partly filled 5f shell has several states in r²SCAN, and a calculation can end in one that is up to 0.1 eV per atom above the lowest, with another gap and another ranking of the magnetic orders. An order of the 5f electrons can distort a crystal far more here than it really does: in our tests it strained a cubic one by 3.5%.", "r²SCAN puts the filled 5f levels of plutonium too high and the empty ones too low, so the real gap may be much wider than r²SCAN's, as it was by 1.5 to 2 eV in our tests of three dioxides.", "With spin–orbit coupling a gap in r²SCAN is usually too narrow, so it needn't be nearer the real one than the gap without.", "r²SCAN can choose the wrong magnetic order, or give one to a crystal that really has none."], "caution": "Some of these results are doubtful; see the notes after them.", "values": {"refractive_index_at_long_wavelengths": 2.06, "electronic_permittivity": 4.22, "refractive_index_at_589_nm": 2.16, "refractive_index_at_589_nm_by_polarisation": {"at 23° from a": 2.14, "along b": 2.16, "at 23° from c": 2.18}, "birefringence_at_long_wavelengths": 0.035, "birefringence_at_589_nm": 0.039, "abbe_number": null, "onset_of_direct_absorption_at_1_per_μm_eV": 2.68, "onset_above_band_gap_eV": 0.2, "onset_of_direct_absorption_at_10_per_μm_eV": 3.93, "direct_absorption_at_589_nm_per_μm": 0, "efficiency_of_an_ideal_solar_cell_0.5_μm_thick_by_direct_absorption_percent": 8.1}, "structure": {"cell": {"a": 10.716, "b": 6.165, "c": 7.753, "beta": 90.72}, "sites": [["K", "2a", 0, 0, 0], ["K", "2a", 0.3249, 0, 0.3284], ["K", "2a", 0.6591, 0, 0.6787], ["Ba", "2a", 0.9954, 0, 0.5035], ["Pu", "2a", 0.335, 0, 0.8502], ["Pu", "2a", 0.6655, 0, 0.1496], ["O", "2a", 0.2098, 0, 0.672], ["O", "2a", 0.4746, 0, 0.0373], ["O", "2a", 0.8315, 0, 0.2611], ["O", "4b", 0.1115, 0.2797, 0.3084], ["O", "4b", 0.223, 0.2645, 0.9859], ["O", "4b", 0.4302, 0.227, 0.7269]], "relaxed_in": "r²SCAN", "starting_structure": "a calculated one from the Alexandria database"}, "ground_state": {"method": "r²SCAN", "program": "dft", "energy_above_hull_meV_per_atom": 77, "magnetic_order": "ferrimagnetic", "kind_of_order_is_decided_in_this_method": false}, "notes_on_the_results": {"notes": ["Every transition is moved up by 1.82 eV, which makes the least direct gap 2.58 eV, as in HSE06. The band gap in HSE06 is 2.48 eV, and without a phonon or the flip of a spin nothing is absorbed between the two.", "The transition across r²SCAN's least direct gap, at a point near k = (0.5, 0, 0.33), is forbidden or nearly so: its Kane energy 2|p|²/m is under 0.01 eV. No transition at that point up to 3.0 eV higher has a mean Kane energy of 1 eV.", "The polarisations' onsets lie close together: their spread, from where one reaches 1 per μm to where all do, is 0.04 eV.", "Up to 10 eV, the mean ε₂, smoothed by 0.1 eV, has 5 peaks, of which the lowest in energy and the most prominent are 0.86 at 3.0 eV, 4.4 at 4.5 eV, 4.9 at 6.9 eV and 4.0 at 8.2 eV.", "The mean index rises by 0.1225 from 656 to 486 nm, for an Abbe number of 9.5, which doesn't count, since the crystal absorbs at or near those wavelengths.", "Sunlight (AM1.5G) offers 6.4 mA/cm² above the band gap of 2.48 eV, of which a film 500 nm thick on a mirror, with no reflection at its front, absorbs 4.1 by direct transitions. With only the radiative loss of a perfect absorber with that gap, a film's efficiency would be 8.1%. That is as uncertain as the absorption near the edge.", "The shift exceeds the gap that it corrects, so the strength of the absorption near the edge is uncertain. Where that absorption is strong, the index is uncertain too, even at long wavelengths. In a magnet one shift for all transitions is crude, and those within an ion's own shell, which colour many such crystals, are missing. With Pu, spin–orbit coupling could lower the edge by anything from almost nothing to about 1.2 eV, and no value from this spectrum is corrected for that. If p, d or f levels of Pu form a band edge, spin–orbit coupling mixes them, which can brighten a weak or forbidden transition, though not one that parity forbids. r²SCAN misplaces the f levels of Pu, so the transitions from or to them are unreliable.", "The remaining notes are on the crystal's structure and ground state.", "The crystal's relaxation moved far from the starting structure.", "The crystal's relaxation began in space group P-3m1 with 15 atoms in the primitive cell, and didn't keep that symmetry.", "The ground state's moments on plutonium are the spins alone, without the orbital moments that spin–orbit coupling brings. The real moments on plutonium, and their order, may be quite different, or they may vanish.", "The magnetic order is undecided, since the lowest states are too close to rank with confidence."]}, "run_times": {"this_property": ["HSE06 single point with band energies (15 atoms, 36 k-points, bands at 4 k-points, spin-polarised): 6.5 min on 16 vCPUs (Intel Xeon).", "PBEsol+U single point, 2 runs (15 atoms, 16 k-points, spin-polarised): 19 to 21 s each on 4 vCPUs (Intel Xeon).", "PBEsol+U search for the lowest filling of the orbitals (15 atoms, 16 k-points, spin-polarised, light settings): 46 s on 4 vCPUs (Intel Xeon).", "HSE06 single point (15 atoms, 36 k-points, spin-polarised): 6.0 min on 16 vCPUs (Intel Xeon).", "r²SCAN single point with independent-particle optics, 2 runs (15 atoms, 144 k-points, spin-polarised): 48 s (1 k-point for the optics, 50 empty bands) and 6.1 min (81 empty bands, k·p interpolation between the k-points) on 16 vCPUs (AMD EPYC).", "Together these used 5.3 vCPU-hours."]}}